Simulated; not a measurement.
{"formula": "K2Ru3O8", "space_group": "C2/m", "property": "band gap", "method": {"name": "HSE06, without phonons or spin–orbit coupling", "program": "dft", "known_error": "In our one test on a magnet of a 4d or 5d metal HSE06's gap was about 2 eV wider than the measured one, and in 44 magnetic insulators of 3d metals it missed by 0.7 eV on average."}, "notes": ["Whether the gap is direct is judged in the zone of the magnetic cell, which is twice as large as the crystal's primitive cell and folds its bands.", "The remaining notes are on the crystal's structure and ground state.", "r²SCAN can choose the wrong magnetic order, or give one to a crystal that really has none."], "caution": "Some of these results are doubtful; see the notes after them.", "values": {"band_gap_eV": 1.42, "gap_type": "indirect", "least_direct_gap_eV": 1.47}, "structure": {"cell": {"a": 12.583, "b": 6.249, "c": 5.175, "beta": 108.93}, "sites": [["K", "4i", 0.2726, 0, 0.8302], ["Ru", "2a", 0, 0, 0], ["Ru", "4h", 0, 0.2641, 0.5], ["O", "4i", 0.0804, 0, 0.3966], ["O", "4i", 0.4047, 0, 0.5203], ["O", "8j", 0.0837, 0.2167, 0.8799]], "relaxed_in": "r²SCAN", "starting_structure": "a calculated one from the Alexandria database"}, "ground_state": {"method": "r²SCAN", "program": "dft", "energy_above_hull_meV_per_atom": 52, "band_gap_eV": 0.24, "magnetic_order": "antiferromagnetic"}, "notes_on_the_results": {"notes": ["HSE06's state is the lower of two that were found with the d or f orbitals filled differently, by 11 meV per atom.", "HSE06 can hold up moments and open a false gap in a compound of a 4d or 5d metal that is really a metal, as many ruthenates and molybdates are.", "The remaining notes are on the crystal's structure and ground state.", "The ground state leaves out spin–orbit coupling, which is strong on Ru, and can change or remove the moments, and with them the order and any gap."]}, "run_times": {"this_property": ["HSE06 single point with band energies, 2 runs (26 atoms, 24 k-points, bands at 5 k-points, spin-polarised): 2.1 to 2.6 min each on 16 vCPUs (Intel Xeon).", "PBEsol+U single point, 6 runs (26 atoms, 8 k-points, spin-polarised): 7 to 30 s each on 4 vCPUs, summing to 84 s.", "PBEsol+U search for the lowest filling of the orbitals (26 atoms, 8 k-points, spin-polarised, light settings): 4.9 min on 4 vCPUs (Intel Xeon).", "Together these used 1.7 vCPU-hours."]}}